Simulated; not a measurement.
{"formula": "BiRhO3", "space_group": "C2/m", "property": "band gap", "method": {"name": "HSE06, without phonons or spin–orbit coupling, but for the values that name the coupling", "program": "dft", "known_error": "In our tests on 13 compounds of Ru, Rh or Os without moments, to which it gave under 2.3 eV, HSE06's gap was always wider than the measured one, by 0.35 eV on average."}, "notes": ["HSE06's band edges were sought on its k-mesh, at points where the ground state's bands lie at or near their edges, and where its own levels pointed to a narrower gap. So a place that symmetry doesn't fix is usually taken from those bands, and is only rough.", "The change that spin–orbit coupling makes to the gap is from HSE06 made self-consistent with it.", "Coordinates of k are in the reciprocal axes of the conventional cell."], "caution": "The crystal's structure or ground state is in some doubt; see the notes after the results.", "values": {"band_gap_eV": 1.59, "gap_type": "indirect", "valence_top_at": "near k = (0.77, 0.46, −0.51)", "conduction_bottom_at": "zone-boundary point k = (1, 0, −0.5)", "least_direct_gap_eV": 2.28, "least_direct_gap_at": "near k = (0.85, 0, −0.3)", "band_gap_with_spin_orbit_eV": 1.54, "least_direct_gap_with_spin_orbit_eV": 2.24}, "measured": ["Measured on BiRhO3 (Pnma): band gap 1.3 eV (powder, diffuse reflectance)."], "structure": {"cell": {"a": 10.125, "b": 4.041, "c": 6.602, "beta": 102.3}, "sites": [["Bi", "4i", 0.1123, 0, 0.3421], ["Rh", "4i", 0.3644, 0, 0.0849], ["O", "4i", 0.1583, 0, 0.9792], ["O", "4i", 0.3221, 0, 0.3766], ["O", "4i", 0.4259, 0, 0.8163]], "relaxed_in": "r²SCAN", "starting_structure": "a calculated one from the Alexandria database"}, "ground_state": {"method": "r²SCAN", "program": "dft", "energy_above_hull_meV_per_atom": 42, "band_gap_eV": 0.47, "band_gap_with_spin_orbit_eV": 0.47, "magnetic_order": "none"}, "notes_on_the_results": {"notes": ["The remaining notes are on the crystal's structure and ground state.", "Another structure of this formula, one built by analogy with a form of CaRhO₃, in space group Cmcm, lies 42 meV per atom below the crystal.", "Another structure of this formula, one from the Materials Project in space group Pnma, lies 17 meV per atom below the crystal."]}, "run_times": {"this_property": ["HSE06 single point with band energies, 2 runs (10 atoms, bands at 4 k-points): 11 s (30 k-points) and 36 s (128 k-points) on 16 vCPUs (Intel Xeon).", "HSE06+SOC single point with band energies (10 atoms, 30 k-points, bands at 4 k-points): 96 s on 16 vCPUs (Intel Xeon).", "Together these used 38 vCPU-minutes."]}}